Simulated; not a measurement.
{"formula": "Sr2LaNpP4", "space_group": "P2/m", "property": "electric field gradients and quadrupole couplings", "method": {"name": "r²SCAN+rVV10", "program": "dft", "known_error": "In our tests on 74 crystals, none a known magnet or with a U, 83 quadrupole couplings lay typically 10% from the measured ones, but small ones can be far off, and in four salts with nearly degenerate d orbitals Fe's Mössbauer splittings were mostly 1.6 to 3 times too large."}, "notes": ["The gradients are for atoms at rest. Vzz is the tensor's principal value of largest size. A coupling is the size of eQVzz/h, for the isotope's tabulated quadrupole moment Q (Stone, IAEA, INDC(NDS)-0833, 2021). A site's number counts its element's sites in the structure's order.", "Spin–orbit coupling is left out, which can move the gradients at and beside Np. In our tests it moved some heavy elements' by next to nothing, and Bi's in Bi₂Se₃ by over half.", "The gradients are those of the magnetic state, whose order, uneven filling of the orbitals or slight distortion can give a site a gradient or an asymmetry that the structure's symmetry forbids. Where it makes a site's atoms differ, the largest is given. An NQR line leaves out the hyperfine field of that order, which would split it.", "The remaining notes are on the crystal's structure and ground state.", "A partly filled 5f shell has several states in r²SCAN, and a calculation can end in one that is up to 0.1 eV per atom above the lowest, with another gap and another ranking of the magnetic orders. In our tests, r²SCAN's volumes for metals with moments on uranium, plutonium or americium ran from 6% too small to 15% too large.", "The ground state's moments on neptunium are the spins alone, without the orbital moments that spin–orbit coupling brings. The real moments on neptunium, and their order, may be quite different, and in many such metals they vanish.", "DFT can miss strong correlation in the 5f bands of neptunium, so the real states at the Fermi level may be quite different.", "r²SCAN+rVV10 can give a metal moments that are too large, or that the real one lacks, and can choose the wrong order."], "values": {"sites": {"Sr1": {"Vzz_1e21_V_per_m2": -2.14, "asymmetry": 0.04, "isotope": "87Sr", "quadrupole_coupling_size_MHz": 15.8, "highest_NQR_line_MHz": 2.63}, "Sr2": {"Vzz_1e21_V_per_m2": -2.78, "asymmetry": 0.72, "isotope": "87Sr", "quadrupole_coupling_size_MHz": 20.5, "highest_NQR_line_MHz": 3.27}, "La": {"Vzz_1e21_V_per_m2": 5.22, "asymmetry": 0.73, "Vzz_axis": "at 50° to its shortest bond (to P)", "isotope": "139La", "quadrupole_coupling_size_MHz": 26.0, "highest_NQR_line_MHz": 5.26}, "Np": {"Vzz_1e21_V_per_m2": null}, "P1": {"Vzz_1e21_V_per_m2": 1.73, "asymmetry": 0.74}, "P2": {"Vzz_1e21_V_per_m2": -0.92, "asymmetry": 0.07}}}, "structure": {"cell": {"a": 7.306, "b": 4.234, "c": 7.355, "beta": 109.22}, "sites": [["Sr", "1a", 0, 0, 0], ["Sr", "1e", 0.5, 0.5, 0], ["La", "1f", 0, 0.5, 0.5], ["Np", "1g", 0.5, 0, 0.5], ["P", "2m", 0.2633, 0, 0.7225], ["P", "2n", 0.2776, 0.5, 0.2841]], "relaxed_in": "r²SCAN+rVV10", "starting_structure": "a calculated one from the Alexandria database"}, "ground_state": {"method": "r²SCAN+rVV10", "program": "dft", "energy_above_hull_meV_per_atom": 68, "magnetic_order": "antiferromagnetic"}, "notes_on_the_results": {"notes": ["In 10²¹ V/m², Vzz comes out as +7.45 (asymmetry 0.22) at Np. That isn't given as a value, since the f shell may be partly filled, and this calculation can't be relied on for which of its orbitals are filled.", "At Sr1, Sr2, P1 and P2, a coarser mesh of k-points may change the gradient by up to a quarter, or by 0.04 × 10²¹ V/m² where it is small."]}, "run_times": {"this_property": ["r²SCAN+rVV10 single point with electric field gradients, 2 runs (16 atoms, spin-polarised): 90 s (216 k-points) and 3.3 min (486 k-points) on 16 vCPUs (Intel Xeon)."]}}